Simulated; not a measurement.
{"formula": "GaIrS", "space_group": "Pmn2_1", "property": "orbital make-up of the electronic states", "method": {"name": "r²SCAN, with Löwdin's projections of the states", "program": "our DFT code", "known_error": "In our tests on 61 crystals, our DFT code and VASP agreed within 0.05 eV on a centre and 1 point on a share nine times in ten, but another choice of orbitals often changes a share by 10 to 60% of itself, and typically moves a centre by 0.1 eV, or by 0.3 for an early metal's d and 0.7 for a metal's p."}, "notes": ["Our DFT code projects the states on free atoms' orbitals, made orthogonal by Löwdin's method, and our own script averages over energy, so counts and shares are approximate.", "A shell's centre is the mean energy of the middle 80% of its filled states, over all its element's atoms, and its marks are the means around their 10% and 90% points. Its count includes its share of the bonds, so a formally empty shell has one too.", "Energies are from the valence-band top, and states are counted down to −12 eV, or −17 for Ga 4s, Ga 4p and S 3p. A shell may have gaps between its marks, so its centre is a mean and needn't be a level. Weight in a distant band can pull a mark far out, and the centre too.", "The shares of the highest filled and the lowest empty state are means over any states that are degenerate with them. Those within 0.3 eV can differ, since a flatter band nearby can outweigh that state.", "The rest of the states lies in shells that aren't named, such as most elements' outer s, or in no orbital, as between the atoms. Most metals' empty p shells aren't projected on, so their neighbours' counts and shares take in part of that weight.", "These states are calculated without spin–orbit coupling, which would split Ir 5d.", "The remaining notes are on the crystal's structure and ground state.", "With spin–orbit coupling a gap in r²SCAN is usually too narrow, so it needn't be nearer the real one than the gap without."], "structure": {"cell": {"a": 2.924, "b": 5.437, "c": 6.151}, "sites": [["Ga", "2a", 0, 0.0778, 0], ["Ir", "2a", 0, 0.2789, 0.3561], ["S", "2a", 0, 0.4225, 0.7376]], "relaxed_in": "r²SCAN", "starting_structure": "a calculated one from the Alexandria database"}, "values": {"filled_shells": {"Ga 4s": {"electrons_per_atom": 1.2, "centre_eV": -5.86, "lower_mark_eV": -8.7, "upper_mark_eV": -2.3}, "Ga 4p": {"electrons_per_atom": 1.9, "centre_eV": -3.44, "lower_mark_eV": null, "upper_mark_eV": -0.5}, "Ir 5d": {"electrons_per_atom": 7.8, "centre_eV": -2.9, "lower_mark_eV": -6.0, "upper_mark_eV": -0.9}, "S 3p": {"electrons_per_atom": 4.3, "centre_eV": -4.63, "lower_mark_eV": -7.3, "upper_mark_eV": -0.8}}, "shares_within_0.3_eV_of_the_valence_band_top_percent": {"Ir 5d": 37, "S 3p": 35, "Ga 4p": 21, "Ga 4s": 2, "the rest": 6}, "shares_within_0.3_eV_of_the_conduction_band_bottom_percent": {"Ir 5d": 47, "S 3p": 24, "Ga 4p": 20, "Ga 4s": 1, "the rest": 7}, "shares_of_the_highest_filled_state_percent": {"S 3p": 42, "Ir 5d": 30, "Ga 4p": 24, "Ga 4s": 1, "the rest": 4}, "shares_of_the_lowest_empty_state_percent": {"Ir 5d": 45, "Ga 4p": 24, "S 3p": 23, "the rest": 7}}, "ground_state": {"method": "r²SCAN", "program": "our DFT code", "energy_above_hull_meV_per_atom": 64, "magnetic_order": "none"}, "notes_on_the_results": {"notes": ["Part of Ga 4p lies far down, among the s bands, which pull its lower mark down to −10.2 eV, so that isn't given as a value.", "The remaining notes are on the crystal's structure and ground state.", "At its size, the gap in r²SCAN is typically 20 to 40% too narrow, by our tests, and can be under half the real one."]}, "run_times": {"this_property": ["Our DFT code, r²SCAN single point with density of states (6 atoms, 300 k-points, 1,710-point k-mesh for the density of states): 40 s on 4 vCPUs (AMD EPYC)."]}}